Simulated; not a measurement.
{"step": "Al(CH3)2* + MoF6* → Al(CH3)2F* + MoF5*", "face": "Mo(110)", "about": "Part of a network of reactions for the thermal atomic layer deposition of Mo on itself. The slab was cut from the crystal at rev-vdW-DF2's lattice (a = 3.149 Å), and is 6.7 Å thick, with its lowest 50% of atoms held. In rev-vdW-DF2's tests of this slab with Cl, CO and an adatom, a finer k-mesh than the energies' moved an energy of adsorption by up to 0.03 eV (1.5%), a wider cell (where the site was the same) by 0.02 eV (0.8%), and more held layers by 0.02 eV (0.9%), where the percentages are of those energies' mean size. ", "method": "Plane-wave PAW DFT in our DFT code. rev-vdW-DF2 made the structures and vibrations, from starts that learned potentials proposed, and r²SCAN+rVV10, optB88-vdW and RPBE are single points on those structures. optB88-vdW is close kin to rev-vdW-DF2, so their agreement shows little, and RPBE has no dispersion, so it binds large fragments too weakly. A star marks what is adsorbed. Each fragment is alone in its cell on a clean face, where a film that grows is crowded and rough. Energies are electronic, with no zero-point energy unless they say so. The slab is Mo100, with its lowest 50 atoms held, in a cell of 1.75 nm² by 25 Å, with a dipole correction. Its k-mesh is 2×2 shifted for structures and 3×3 for energies, which are extrapolated from a Gaussian smearing of 0.2 eV. Each energy had a search for lower electronic states. rev-vdW-DF2's also tested for a magnet, and the other methods have spin only where it found one. Wavenumbers are with the slab held still, so by the reduced mass the stretch of a bond to one of its atoms is too low, by up to about half where that atom is much the lighter. Reactants and products are each at their lowest found, and apart, from runs that aren't among those timed here. For a metal complex that any cycle doses, a whole silane, H2, O2, O3 and N2O, that is only among the forms in which it lands from the gas. Atoms count as bonded within 1.22 times the sum of their covalent radii plus 0.1 Å, and hollows of different stacking aren't told apart.", "search": "The learned potential PET-MAD began 36 scans and 80 guesses with the bonds half made, and refined the lowest, which it also tried at 24 other places. Another learned potential climbed from 32 copies of the lowest tops. DFT tried 1 of the lowest paths, and a lower one may exist. Moves between sites and conformers are taken to be faster than the step. One calculator jumped between all these structures, which is the likely cause of any warning on its trajectory's energy.", "known_errors": ["Against 15 barriers of small molecules on Ru, Rh, Ir and NiAl, derived from measurements (three are those of functionals that match molecular beams, one of them RPBE), the mean absolute error was 0.41 eV (46% of the mean size) in rev-vdW-DF2, 0.50 (55%) in r²SCAN+rVV10, 0.35 (39%) in optB88-vdW and 0.16 (18%) in RPBE. On average rev-vdW-DF2 put the 7 from the gas 0.56 eV (77%) too low, the 5 splittings on the surface 0.29 eV (31%) too low and the 3 recombinations 0.28 eV (22%) too high. In rev-vdW-DF2, 29 differences between them of over 0.2 eV (0.87 on average) were 58% off, and 86% had the right sign. So rev-vdW-DF2 missed our pass mark (0.2 eV and 25%, with differences under 50% off and 85% right in sign). RPBE met it. Trends between faces are barely tested. No measured case had a halogen, a precursor or a large ligand, or was on Mo or a silicide.", "In all 26 whole reactions that were checked against tabulated enthalpies (of metal halides, carbonyls and RuO₄), all four methods put the way from the gaseous precursor to the film too far uphill, by a mean 1.6 to 1.9 eV a molecule (47% to 57% of the mean size). Their spread doesn't show this error, and how it's shared among the steps is unknown.", "A random 162 steps were searched again on PET-MAD alone, about three times as hard and from another seed. In rev-vdW-DF2 its top was over 0.1 eV lower (about 14% of a typical barrier) in 24, and that much higher in 11. Only 10 of the lower ones were converged saddles that lead to the products, and those were at most 0.5 eV lower.", "As a test of the program alone, VASP made r²SCAN+rVV10 single points on the same structures for 1099 steps of smaller fragments without spin. Its barriers differed from our DFT code's by a mean 0.004 eV (0.6% of their mean size), and by at most 0.03."], "outcome": "On the lowest proposed path DFT couldn't converge this step's saddle, so the barrier is only an estimate, which may be too high or too low. The top is no stationary point: DFT relaxed it with its reacting coordinates held where PET-MAD's path was highest, and with springs on any other bond within the adsorbate that was about to part. ", "reaction_energy_eV": {"rev-vdW-DF2": -2.28, "r²SCAN+rVV10": -2.3, "optB88-vdW": -2.25, "RPBE": -2.04, "range": "0.26 eV, 12% of their mean size (0.05 eV without RPBE)", "signs": "agree"}, "in_rev-vdW-DF2": {"apart": {"Al(CH3)2*": "Al to 4 Mo; C to 1 Mo", "MoF6*": "Mo to 2 Mo; F to 1 Mo (×4)", "Al(CH3)2F*": "Al to 3 Mo; C to 1 Mo; F to 1 Mo", "MoF5*": "Mo to 4 Mo; F to 1 Mo (×4)"}, "at_the_top": {"bonds_to_the_slab_Å": {"Al1–Mo(s)": [2.66, 2.75, 3.11], "C2–Mo(s)": [2.43], "Mo10–Mo(s)": [2.62, 2.73, 2.98], "F12–Mo(s)": [2.12], "F14–Mo(s)": [2.25], "F15–Mo(s)": [2.19, 2.3], "F16–Mo(s)": [2.1, 2.27]}, "own_bonds_Å": {"Al1–C2": 2.07, "Al1–C6": 1.96, "Mo10–F11": 1.9, "Mo10–F12": 2.07, "Mo10–F13": 1.92, "Mo10–F14": 2.03, "Mo10–F15": 2.21, "Mo10–F16": 2.41}, "bader_charge_e": -1.72, "bader_charges_e": {"Al1": 1.68, "C2": -0.74, "C6": -0.72, "Mo10": 1.88, "F11": -0.58, "F12": -0.66, "F13": -0.64, "F14": -0.66, "F15": -0.71, "F16": -0.7}, "work_function_eV": {"clean": 4.84, "with_it": 5.19}, "d_band_centre_of_the_bonded_atoms_when_clean_eV": -0.2, "largest_move_of_a_slab_atom_Å": 0.18, "wavenumbers_cm-1": "66i 28i 45 58 70 76 83 92 112 114 130 139 165 196 201 203 212 241 244 265 280 301 307 339 356 410 429 445 466 517 537 600 615 634 638 679 1162 1182 1295 1380 1389 1399 2627 2928 2932 3006 3010 3028"}}, "notes": ["MoF6* is taken as it lands from the gas, with no full bond from its Mo to the slab. A form with one may be much lower, and may be the one in which it lands on another face.", "Whatever has over nine atoms other than H is in a wider cell than the rest. Each energy is taken against its own cell's clean slab.", "In rev-vdW-DF2, r²SCAN+rVV10, optB88-vdW the top lies below the reactants or the products, so the barrier is only the rise to the higher of those."], "doubts": ["Some of these results are doubtful; see the notes after them."], "notes_on_the_results": {"doubts": ["Al(CH3)2F* has a pose 0.16 eV lower in rev-vdW-DF2 that counts as broken, though its Al–C distance is only 2.73 Å, so its energy depends on where a bond is taken to end."]}, "run_times": ["a search for a fragment's poses with the learned potential PET-MAD (109 atoms): 750 s on 16 vCPUs (Intel Xeon).", "a search for a step's saddles with the learned potential PET-MAD (116 atoms): 4,687 s on 16 vCPUs (AMD EPYC).", "rev-vdW-DF2 search for a saddle and its ends in our DFT code, with the learned potential PET-MAD choosing the steps (116 atoms): 2,674 s on 16 vCPUs (AMD EPYC).", "rev-vdW-DF2 relaxation of a slab in our DFT code (100 atoms): 112 s on 16 vCPUs (AMD EPYC).", "rev-vdW-DF2 single point on a slab in our DFT code, with a search for lower electronic states, 2 runs (100 atoms): 64 to 610 s each on 16 vCPUs (AMD EPYC).", "r²SCAN+rVV10 single point on a slab in our DFT code, with a search for lower electronic states, 2 runs (100 to 116 atoms): 253 to 359 s each on 16 vCPUs (AMD EPYC).", "optB88-vdW single point on a slab in our DFT code, with a search for lower electronic states, 2 runs (100 to 116 atoms): 78 to 128 s each on 16 vCPUs (AMD EPYC).", "RPBE single point on a slab in our DFT code, with a search for lower electronic states, 2 runs (100 to 116 atoms): 63 to 172 s each on 16 vCPUs (AMD EPYC, Intel Xeon).", "searches for saddles and their ends with a learned potential, and not DFT (116 atoms): 31 s on one shared H100.", "a run of our DFT code that needed more memory (116 atoms): 463 s on 16 vCPUs (Intel Xeon).", "rev-vdW-DF2 single point on a slab in our DFT code, with a search for lower electronic states (116 atoms): 665 s on 32 vCPUs (Intel Xeon).", "rev-vdW-DF2 force constants of an adsorbate by finite differences in our DFT code, 3 runs (116 atoms): 1,053 to 1,602 s each on 16 vCPUs (AMD EPYC, Intel Xeon)."]}